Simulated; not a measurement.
{"formula": "Cs2LiInCl6", "space_group": "R-3m", "property": "orbital make-up of the electronic states", "method": {"name": "r²SCAN+rVV10, with Löwdin's projections of the states", "program": "our DFT code", "known_error": "In our tests on 61 crystals, our DFT code and VASP agreed within 0.05 eV on a centre and 1 point on a share nine times in ten, but another choice of orbitals often changes a share by 10 to 60% of itself, and typically moves a centre by 0.1 eV, or by 0.3 for an early metal's d and 0.7 for a metal's p."}, "notes": ["Our DFT code projects the states on free atoms' orbitals, made orthogonal by Löwdin's method, and our own script averages over energy, so counts and shares are approximate.", "A shell's centre is the mean energy of the middle 80% of its filled states, over all its element's atoms, and its marks are the means around their 10% and 90% points. Its count includes its share of the bonds, so a formally empty shell has one too.", "Energies are from the valence-band top, and states are counted down to −17 eV. A shell may have gaps between its marks, so its centre is a mean and needn't be a level. Weight in a distant band can pull a mark far out, and the centre too.", "The shares of the highest filled and the lowest empty state are means over any states that are degenerate with them. Those within 0.3 eV can differ, since a flatter band nearby can outweigh that state.", "The rest of the states lies in shells that aren't named, such as most elements' outer s, or in no orbital, as between the atoms. Most metals' empty p shells aren't projected on, so their neighbours' counts and shares take in part of that weight.", "The empty d shell of Cs isn't projected on, so the other atoms' shares take in part of that weight.", "These states are calculated without spin–orbit coupling, which would split Cs 5p and In 5p.", "The remaining notes are on the crystal's structure and ground state.", "The gap of a halide in r²SCAN+rVV10 is typically 25 to 35% too narrow, by our tests."], "caution": "The crystal's structure or ground state is in some doubt; see the notes after the results.", "structure": {"cell": {"a": 7.253, "c": 35.947}, "sites": [["Cs", "6c", 0, 0, 0.1261], ["Cs", "6c", 0, 0, 0.2901], ["Li", "6c", 0, 0, 0.4119], ["In", "3a", 0, 0, 0], ["In", "3b", 0, 0, 0.5], ["Cl", "18h", 0.1604, 0.8396, 0.4579], ["Cl", "18h", 0.1639, 0.8361, 0.0405]], "relaxed_in": "r²SCAN+rVV10", "starting_structure": "a measured one from the Crystallography Open Database"}, "values": {"filled_shells": {"Cs 5p": {"electrons_per_atom": 6.0, "centre_eV": -5.72, "lower_mark_eV": -5.8, "upper_mark_eV": -5.3}, "In 5s": {"electrons_per_atom": 0.8, "centre_eV": -5.92, "lower_mark_eV": -14.0, "upper_mark_eV": -4.3}, "In 5p": {"electrons_per_atom": 1.4, "centre_eV": null, "lower_mark_eV": null, "upper_mark_eV": -2.1}, "Cl 3p": {"electrons_per_atom": 5.6, "centre_eV": -1.11, "lower_mark_eV": -2.9, "upper_mark_eV": -0.3}}, "shares_within_0.3_eV_of_the_valence_band_top_percent": {"Cl 3p": 99, "the rest": 1}, "shares_within_0.3_eV_of_the_conduction_band_bottom_percent": {"In 5s": 50, "Cl 3p": 29, "the rest": 21}, "shares_of_the_highest_filled_state_percent": {"Cl 3p": 100}, "shares_of_the_lowest_empty_state_percent": {"In 5s": 48, "Cl 3p": 26, "the rest": 26}}, "ground_state": {"method": "r²SCAN+rVV10", "program": "our DFT code", "energy_above_hull_meV_per_atom": 0, "magnetic_order": "none"}, "notes_on_the_results": {"notes": ["Part of In 5p lies far down, among the s bands, which pull its lower mark down to −13.6 eV, and can pull its centre too, which comes out at −6.99 eV, so neither is given as a value.", "The highest energy at which Cs 5p holds most of the states is −5.57 eV, and the next band begins 0.70 eV above that.", "The remaining notes are on the crystal's structure and ground state.", "Learned potentials relaxed some other structures of this formula and put them higher, and DFT didn't calculate them, so one may still be lower."]}, "run_times": {"this_property": ["Our DFT code, r²SCAN+rVV10 single point with density of states (20 atoms, 4×4×4 k-mesh, 9×9×9 k-mesh for the density of states): 67 s on 16 vCPUs (Intel Xeon)."]}}